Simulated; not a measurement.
{"formula": "AmZn3P3", "space_group": "Cmcm", "property": "Bader charges", "method": {"name": "r²SCAN, with Bader's analysis of the density", "program": "our DFT code", "known_error": "In our tests on over 100 crystals, our DFT code's and VASP's mean charges of an element differed by 0.01 e in the median, and by about 0.3 e at most, in perchlorates, where our DFT code's match a calculation with all the electrons."}, "notes": ["Sites are numbered by element in the order of the structure's list, and are given only where an element's atoms differ by 0.05 e or more.", "A Bader charge is not an oxidation state: in a salt it's usually smaller, and in an alloy it also counts how the atoms share the space.", "Our own script averages the atoms' charges, and gives any maximum of the density on a bond between two like atoms of a non-metal or metalloid to those atoms.", "Electrons between the atoms, as in an electride, count as an atom's unless the density has a maximum there.", "The values leave out spin–orbit coupling.", "The remaining notes are on the crystal's structure and ground state.", "The crystal's relaxation began in space group Ama2 with 14 atoms in the primitive cell, and ended within 0.03 Å of the higher symmetry of space group Cmcm.", "Nearly all the compounds of Am from which the hull is built are copies of like elements' compounds, so a missing competing phase is likelier than usual.", "A partly filled 5f shell has several states in r²SCAN, and a calculation can end in one that is up to 0.1 eV per atom above the lowest, with another gap and another ranking of the magnetic orders. In our tests, r²SCAN's volumes for metals with moments on americium ran from 4 to 15% too large. In our tests against measurement, r²SCAN bound trivalent americium too weakly, by about 0.8 eV for each Am atom, and tetravalent by 0.4. So it can make americium divalent where it really isn't.", "The ground state's moments on americium are the spins alone, without the orbital moments that spin–orbit coupling brings. In trivalent americium, the usual kind, the orbital moment cancels the spin, so americium may really have no moment.", "DFT can miss strong correlation in the 5f bands of americium, so the real states at the Fermi level may be quite different.", "r²SCAN can give a metal moments that are too large, or that the real one lacks, and can choose the wrong order."], "caution": "The crystal's structure or ground state is in some doubt; see the notes after the results.", "structure": {"cell": {"a": 4, "b": 6.936, "c": 19.687}, "sites": [["Am", "4a", 0, 0, 0], ["Zn", "4c", 0, 0.3099, 0.25], ["Zn", "8f", 0, 0.3319, 0.6282], ["P", "4c", 0, 0.6422, 0.25], ["P", "8f", 0, 0.3338, 0.0859]], "relaxed_in": "r²SCAN", "starting_structure": "a guess, made by putting other elements into another crystal's structure, with its cell estimated from like compounds, by learned potentials and a fit to DFT's volumes"}, "values": {"mean_charges_e": {"Am": 1.43, "Zn": 0.65, "P": -1.13}, "charges_of_unlike_sites_e": {"P1": -0.96, "P2": -1.21}, "mean_basin_volumes_Å3": {"Am": 20.0, "Zn": 14.4, "P": 24.4}}, "ground_state": {"method": "r²SCAN", "program": "our DFT code", "energy_above_hull_meV_per_atom": 19, "magnetic_order": "antiferromagnetic", "kind_of_order_is_decided_in_this_method": false}, "notes_on_the_results": {"notes": ["The remaining notes are on the crystal's structure and ground state.", "The magnetic order is undecided, since the lowest states are too close to rank with confidence."]}, "run_times": {"this_property": ["Our DFT code, r²SCAN single point with Bader charges (14 atoms, 320 k-points, spin-polarised): 2.3 min on 16 vCPUs (Intel Xeon)."]}}